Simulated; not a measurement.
{"formula": "Cr2Ni3Rh3", "space_group": "Pmmm", "property": "relaxed structure and formation energy", "method": {"name": "r²SCAN", "program": "dft", "known_error": "On magnetic metals in our tests, it missed measured formation enthalpies by 0.08 eV per atom and volumes by 2% on average. Its competing phases and elements may have used any of our builds. Put on one zero, their energies agreed within 0.13 meV per atom in nine of ten, but about one magnetic run in fifty ended in another state."}, "notes": ["A learned potential took the relaxation's first steps, and DFT finished it. No distortion of lower symmetry was looked for, except any that an order of spins or orbitals brings, so the crystal may be unstable against one.", "The hull is built from a list of measured and predicted phases of these elements, in the same method. Most of those were relaxed by a learned potential and then loosely by DFT, which in a few left the potential's cell as it was.", "In our tests the cohesive energies of 22 transition metals missed by 0.4 eV per atom on average, and a compound carries its elements' errors in proportion.", "The states at the Fermi level are averaged over about 0.1 eV.", "A label such as Ni1 counts that element's sites, in the structure's order.", "The formation energy is relative to antiferromagnetic bcc Cr, ferromagnetic fcc Ni and fcc Rh.", "Our list of phases has no other structure of this formula, so none was compared.", "r²SCAN puts the magnetic metals Cr, Fe and Co too low in energy beside many of their compounds, so one that has been made can seem unstable, most of all where that element is among its competing phases. In our tests, the formation energies of CoSb, Co₂P, Zr₂Co, HfCo₂, FeGe, FeSi and Cr₃Si lay about 0.1 to 0.2 eV per atom above measured ones, but those of Pt's alloys with Cr or Fe (CrPt₃, FePt, FePt₃ and Fe₃Pt) lay about as far below.", "r²SCAN can give a metal moments that are too large, or that the real one lacks, and can choose the wrong order."], "structure": {"cell": {"a": 3.695, "b": 3.735, "c": 7.209}, "sites": [["Cr", "2q", 0, 0, 0.2469], ["Ni", "1e", 0, 0.5, 0], ["Ni", "2t", 0.5, 0.5, 0.2466], ["Rh", "1b", 0.5, 0, 0], ["Rh", "1d", 0.5, 0, 0.5], ["Rh", "1g", 0, 0.5, 0.5]], "relaxed_in": "r²SCAN", "before_relaxation": {"source": "a calculated one from the Alexandria database", "space_group": "Pmmm", "cell": {"a": 3.718, "b": 3.752, "c": 7.241}, "sites": [["Cr", "2q", 0, 0, 0.2467], ["Ni", "1e", 0, 0.5, 0], ["Ni", "2t", 0.5, 0.5, 0.2474], ["Rh", "1b", 0.5, 0, 0], ["Rh", "1d", 0.5, 0, 0.5], ["Rh", "1g", 0, 0.5, 0.5]]}}, "values": {"formation_energy_eV_per_atom": -0.063, "energy_above_hull_meV_per_atom": 32, "cohesive_energy_eV_per_atom": 4.72, "band_gap_eV": 0.0, "states_at_fermi_level_per_eV_per_atom": 0.88, "unenhanced_sommerfeld_coefficient_mJ_per_K2_per_mol_of_atoms": 2.07, "density_g_per_cm3": 9.83, "volume_Å3_per_atom": 12.44, "magnetic_order": "ferrimagnetic", "kind_of_order_is_decided_in_this_method": true, "net_moment_μB_per_formula_unit": 2.02, "dimensions_of_bonding": 3, "is_polar": false, "nearest_neighbours_Å": {"Ni–Ni": 2.56, "Cr–Rh": 2.57, "Ni–Rh": 2.58}, "neighbours": {"Cr": "6 Rh (2 at 2.57, 2 at 2.60 and 2 at 2.61 Å) and 6 Ni (2 at 2.58 and 4 at 2.63 Å) [cuboctahedron]", "Ni1": "4 Ni at 2.56 Å, 4 Cr at 2.58 Å and 4 Rh at 2.63 Å [cuboctahedron]", "Ni2": "2 Ni at 2.56 Å, 6 Rh (2 at 2.58, 2 at 2.60 and 2 at 2.61 Å) and 4 Cr at 2.63 Å [cuboctahedron]", "Rh1": "4 Cr at 2.57 Å and 8 Ni (4 at 2.58 and 4 at 2.63 Å) [cuboctahedron]", "Rh2": "4 Cr at 2.60 Å, 4 Ni at 2.61 Å and 4 Rh at 2.63 Å [cuboctahedron]", "Rh3": "4 Ni at 2.60 Å, 4 Cr at 2.61 Å and 4 Rh at 2.63 Å [cuboctahedron]"}, "shortest_distances_of_other_pairs_Å": {"Cr–Cr": 3.56}, "lowest_mixture_of_other_formulas": [{"formula": "CrRh", "space_group": "P4/mmm", "share_of_atoms": 0.375, "formation_energy_eV_per_atom": -0.15, "structure_is_by_analogy": true}, {"formula": "Ni", "share_of_atoms": 0.375}, {"formula": "CrRh3", "space_group": "Pm-3m", "share_of_atoms": 0.25, "formation_energy_eV_per_atom": -0.155, "structure_is_from": "the Materials Project"}], "energy_above_that_mixture_meV_per_atom": 32}, "run_times": {"relaxation_and_ground_state": ["The learned potential PET-OMat, first guess at the structure, which DFT may not use (8 atoms): 10 s on 4 vCPUs (AMD EPYC).", "r²SCAN single point, 2 runs (8 atoms, spin-polarised): 96 s (448 k-points, light settings) and 4.5 min (100 k-points) on 4 vCPUs.", "r²SCAN single point (16 atoms, 224 k-points, spin-polarised, light settings): 2.7 min on 16 vCPUs (AMD EPYC).", "r²SCAN relaxation, 4 runs (spin-polarised): from 14 s (8 atoms, 392 k-points, 6 steps) to 46 s (16 atoms, 500 k-points, 4 steps) on 16 vCPUs (AMD EPYC), summing to 1.9 min.", "r²SCAN single point, 6 runs (8 atoms, light settings): from 14 s (448 k-points) to 71 s (448 k-points, spin-polarised) on 4 vCPUs, summing to 3.3 min.", "r²SCAN single point, 16 runs (spin-polarised): from 13 s (16 atoms, 224 k-points, light settings) to 56 s (16 atoms, 243 k-points, light settings) on 16 vCPUs (AMD EPYC), summing to 6.1 min.", "r²SCAN single point with band energies (8 atoms, 900 k-points, bands at 373 k-points, spin-polarised): 21 s on 16 vCPUs (AMD EPYC).", "Together these used 3.6 vCPU-hours."]}}